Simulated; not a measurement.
{"formula": "NiCoTe6", "space_group": "R-3", "property": "magnetic ground state among collinear orders", "method": {"name": "r²SCAN", "program": "dft", "known_error": "On metals of V to Ni other than oxides and halides in our tests, it told rightly whether a magnet has a net moment or is an antiferromagnet in 82 of 96, made strong magnets' net moments 14% too large on average, and gave moments to 13 of 22 that have no magnetic order. Its competing phases and elements may have used any of our builds. Put on one zero, their energies agreed within 0.13 meV per atom in nine of ten, but about one magnetic run in fifty ended in another state."}, "notes": ["The values leave out spin–orbit coupling."], "values": {"magnetic_order": "none", "kind_of_order_is_decided_in_this_method": true, "net_moment_μB_per_formula_unit": 0.0}, "structure": {"cell": {"a": 6.465, "c": 15.739}, "sites": [["Ni", "3a", 0, 0, 0], ["Co", "3b", 0, 0, 0.5], ["Te", "18f", 0.0057, 0.3178, 0.2498]], "relaxed_in": "r²SCAN", "starting_structure": "a calculated one from the Alexandria database"}, "ground_state": {"method": "r²SCAN", "program": "dft", "energy_above_hull_meV_per_atom": 117}, "notes_on_the_results": {"notes": ["No lower state came from starting with parallel or opposed spins. The first, coarse run had moments, which died in the relaxation."]}}